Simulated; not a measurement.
{"formula": "AgHP2O6", "space_group": "C2/c", "property": "relaxed structure and formation energy", "method": {"name": "r²SCAN+rVV10", "program": "dft", "known_error": "On layered crystals in our tests, it missed measured formation enthalpies by 0.08 eV per atom and volumes by 1.9% on average. Its competing phases and elements may have used any of our builds. Put on one zero, their energies agreed within 0.13 meV per atom in nine of ten, but about one magnetic run in fifty ended in another state."}, "notes": ["The hull is built from a list of measured and predicted phases of these elements, in the same method. Most of those were relaxed by a learned potential and then loosely by DFT, which in a few left the potential's cell as it was.", "In our tests the cohesive energies of 22 transition metals missed by 0.4 eV per atom on average, and a compound carries its elements' errors in proportion.", "A label such as O1 counts that element's sites, in the structure's order.", "The formation energy is relative to fcc Ag, H₂ molecules, black P (measured enthalpies usually start from red P or else from white P, which lies higher) and O₂ molecules.", "Our list of phases has no other structure of this formula, so none was compared.", "r²SCAN+rVV10 puts Cu's and Ag's filled d levels too high, so such a compound's gap is typically 0.8 to 1.5 eV too narrow, and can close."], "values": {"formation_energy_eV_per_atom": -1.805, "energy_above_hull_meV_per_atom": 21, "cohesive_energy_eV_per_atom": 4.77, "band_gap_eV": 2.73, "gap_is_direct": false, "least_direct_gap_eV": 2.99, "density_g_per_cm3": 3.81, "volume_Å3_per_atom": 11.64, "magnetic_order": "none", "dimensions_of_bonding": 3, "is_polar": false, "nearest_neighbours_Å": {"H–O": 1.19, "P–O": 1.47, "Ag–O": 2.18}, "neighbours": {"Ag": "4 O (2 at 2.18 and 2 at 2.60 Å, the nearest two 163° apart) and 2 Ag at 2.90 Å [AgO₄, all to one side, with angles of 80, 83, 87 and 163°]", "H": "2 O at 1.19 Å (174° apart)", "P": "4 O (1 at 1.47, 1 at 1.51 and 2 at 1.60 Å)", "O1": "1 H at 1.19 Å, 1 P at 1.51 Å and 1 Ag at 2.60 Å (P–O–Ag 129°)", "O2": "2 P at 1.60 Å (132° apart)", "O3": "1 P at 1.47 Å and 1 Ag at 2.18 Å (P–O–Ag 144°)"}, "lowest_mixture_of_other_formulas": [{"formula": "AgPO3", "space_group": "P2_1/c", "share_of_atoms": 0.5, "formation_energy_eV_per_atom": -1.734, "structure_is_from": "the Materials Project"}, {"formula": "HPO3", "space_group": "Pbcm", "share_of_atoms": 0.5, "formation_energy_eV_per_atom": -1.918, "structure_is_from": "our own calculations"}], "energy_above_that_mixture_meV_per_atom": 21}, "structure": {"cell": {"a": 11.182, "b": 9.593, "c": 4.623, "beta": 110.19}, "sites": [["Ag", "4e", 0, 0.0909, 0.25], ["H", "4e", 0, 0.6993, 0.25], ["P", "8f", 0.176, 0.4071, 0.6466], ["O", "8f", 0.0822, 0.2938, 0.6412], ["O", "8f", 0.1382, 0.4566, 0.2966], ["O", "8f", 0.1871, 0.125, 0.2114]], "relaxed_in": "r²SCAN+rVV10", "before_relaxation": {"source": "a calculated one from the Alexandria database", "space_group": "C2/c", "cell": {"a": 11.283, "b": 10.835, "c": 4.702, "beta": 107.64}, "sites": [["Ag", "4e", 0, 0.1036, 0.25], ["H", "4e", 0, 0.679, 0.25], ["P", "8f", 0.1823, 0.4159, 0.6679], ["O", "8f", 0.0902, 0.3141, 0.6654], ["O", "8f", 0.146, 0.4637, 0.3278], ["O", "8f", 0.1834, 0.1148, 0.2067]]}}, "notes_on_the_results": {"notes": ["DFT reaches this structure both by itself and after a learned potential has taken the relaxation's first steps. No distortion of lower symmetry was looked for, except any that an order of spins or orbitals brings, so the crystal may be unstable against one.", "Through its 4 O, Ag shares corners with 4 P. Through its 4 O, P shares corners with 2 Ag and 2 P (P–O–P 132°).", "The crystal's strongest bonds, judged by their lengths, formed layers before its relaxation, and now form a three-dimensional network. A bond that joins them, Ag–O, has shortened from 2.97 to 2.60 Å.", "No moments survive from a start with parallel spins.", "The band gap is indirect, from the zone-boundary point k = (1, 0, 0) to Γ. The least direct gap lies at Γ. Here k is in the reciprocal axes of the conventional cell."]}, "run_times": {"relaxation_and_ground_state": ["The learned potential PET-MAD, first guess at the structure, which DFT may not use (20 atoms): 18 s on 4 vCPUs (AMD EPYC).", "r²SCAN+rVV10 single point, 2 runs (20 atoms, 36 k-points, spin-polarised): 6 to 12 s each on 16 vCPUs (Intel Xeon).", "r²SCAN+rVV10 relaxation, 4 runs (20 atoms): from 8 s (24 k-points, 6 steps) to 17 s (36 k-points, 12 steps) on 16 vCPUs, summing to 48 s.", "r²SCAN+rVV10 single point with band energies (20 atoms, 36 k-points, bands at 105 k-points): 13 s on 16 vCPUs (Intel Xeon).", "r²SCAN+rVV10 single point with band energies (20 atoms, 36 k-points, bands at 10 k-points): 6 s on 4 vCPUs (AMD EPYC).", "Together these used 23 vCPU-minutes."]}}